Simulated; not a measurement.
{"formula": "C2H6S2", "space_group": "P2_1/c", "property": "effective masses", "method": {"name": "r²SCAN+rVV10 without spin–orbit coupling or phonons, as the bare bands' conductivity masses, averaged over each edge's carriers at 300 K", "program": "The DFT code and BoltzTraP2 26.3.1"}, "notes": ["A carrier's mass is the harmonic mean over directions.", "The distance to the next band is the least at one k-point, among the states within 0.1 eV of the edge.", "Coordinates of k are in the reciprocal axes of the conventional cell.", "The remaining notes are on the crystal's structure and ground state.", "In a crystal of molecules, the gap in r²SCAN+rVV10 was typically 35 to 45% narrower than by G₀W₀ in our tests."], "caution": "Some of these results are doubtful; see the notes after them.", "structure": {"cell": {"a": 8.393, "b": 6.373, "c": 8.302, "beta": 95.22}, "sites": [["C", "4e", 0.0866, 0.0588, 0.1945], ["C", "4e", 0.3653, 0.7111, 0.4581], ["H", "4e", 0.0189, 0.5593, 0.2381], ["H", "4e", 0.0724, 0.1739, 0.0967], ["H", "4e", 0.1044, 0.5961, 0.6435], ["H", "4e", 0.2879, 0.617, 0.3738], ["H", "4e", 0.3939, 0.6214, 0.5692], ["H", "4e", 0.4753, 0.7464, 0.9059], ["S", "4e", 0.2609, 0.1409, 0.3238], ["S", "4e", 0.2646, 0.554, 0.0182]], "relaxed_in": "r²SCAN+rVV10", "starting_structure": "a calculated one from the Materials Project"}, "values": {"electron_mass_mₑ": 2.3, "electron_masses_by_direction_mₑ": {"at 7° from c": 1.4, "along b": 3.2, "at 7° from the normal to the bc plane": 3.5}, "electron_density_of_states_mass_mₑ": 2.3, "effective_density_of_conduction_states_at_300_K_per_cm3": 8.5e+19, "conduction_bottom_at": "zone-boundary point k = (0.5, 0, 0)", "distance_to_the_next_conduction_band_eV": 0.08, "hole_mass_mₑ": 4.6, "hole_masses_by_direction_mₑ": {"along a": 2.3, "along b": 8.7, "normal to the ab plane": 11}, "hole_density_of_states_mass_mₑ": 12, "effective_density_of_valence_states_at_300_K_per_cm3": 9.9e+20, "valence_top_at": "zone-boundary point k = (0.5, 0.5, −0.5)", "distance_to_the_next_valence_band_eV": 0.0}, "ground_state": {"method": "r²SCAN+rVV10", "program": "dft", "energy_above_hull_meV_per_atom": 49, "magnetic_order": "none"}, "notes_on_the_results": {"notes": ["Two bands meet at the valence top, to within 5 meV."], "on_the_method": {"known_error": "We have no test on crystals of molecules or on bands as narrow as its holes', whose masses depend strongly on the functional, and whose real carriers often hop as small polarons."}}, "run_times": {"this_property": ["r²SCAN+rVV10 single point with band energies, 6 runs (40 atoms, 24 k-points): from 4 s (bands at 1 k-point) to 26 s (bands at 320 k-points) on 16 vCPUs, summing to 90 s.", "BoltzTraP2, band interpolation and Boltzmann transport (40 atoms, 11 bands, 533 irreducible k-points): 5 s on 4 vCPUs (Intel Xeon).", "Together these used 24 vCPU-minutes."]}}